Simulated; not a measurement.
{"formula": "CsAlTe3", "space_group": "P2_1/c", "property": "effective masses", "method": {"name": "r²SCAN+rVV10 without spin–orbit coupling or phonons, as the bare bands' conductivity masses, averaged over each edge's carriers at 300 K", "program": "The DFT code and BoltzTraP2 26.3.1", "known_error": "In our tests against HSE06 with spin–orbit coupling, r²SCAN's mean masses were 8% off for the electrons of 12 semiconductors and 13% off for the holes of nine, which were mostly too light."}, "notes": ["A carrier's mass is the harmonic mean over directions.", "The distance to the next band is the least at one k-point, among the states within 0.1 eV of the edge.", "Spin–orbit coupling on its heavy atoms can change the masses markedly.", "Coordinates of k are in the reciprocal axes of the conventional cell.", "The remaining notes are on the crystal's structure and ground state.", "The gap in r²SCAN+rVV10 is typically 20 to 30% too narrow, by our tests."], "values": {"electron_mass_mₑ": 2.1, "electron_masses_by_direction_mₑ": {"along b": 1.6, "at 19° from the normal to the bc plane": 1.7, "at 19° from c": 4.9}, "electron_density_of_states_mass_mₑ": 2.2, "effective_density_of_conduction_states_at_300_K_per_cm3": 8.3e+19, "conduction_bottom_at": "zone-boundary point k = (0.5, 0, 0)", "distance_to_the_next_conduction_band_eV": 0.01, "hole_mass_mₑ": 1.0, "hole_masses_by_direction_mₑ": {"at 2° from the normal to the bc plane": 0.73, "along b": 0.88, "at 2° from c": 2.6}, "hole_density_of_states_mass_mₑ": 1.2, "effective_density_of_valence_states_at_300_K_per_cm3": 3.2e+19, "valence_top_at": "Γ", "distance_to_the_next_valence_band_eV": 0.15}, "structure": {"cell": {"a": 8.08, "b": 13.905, "c": 7.183, "beta": 103.12}, "sites": [["Cs", "4e", 0.2392, 0.0794, 0.2067], ["Al", "4e", 0.3246, 0.7263, 0.3483], ["Te", "4e", 0.044, 0.6789, 0.8547], ["Te", "4e", 0.2248, 0.5687, 0.1546], ["Te", "4e", 0.49, 0.1676, 0.8261]], "relaxed_in": "r²SCAN+rVV10", "starting_structure": "a calculated one from the Materials Project"}, "ground_state": {"method": "r²SCAN+rVV10", "program": "dft", "energy_above_hull_meV_per_atom": 8, "magnetic_order": "none"}, "run_times": {"this_property": ["r²SCAN+rVV10 single point with band energies, 6 runs (20 atoms, 12 k-points): from 19 s (bands at 32 k-points) to 90 s (bands at 218 k-points) on 16 vCPUs (AMD EPYC), summing to 5.6 min.", "BoltzTraP2, band interpolation and Boltzmann transport (20 atoms, 7 bands, 549 irreducible k-points): 20 s on 4 vCPUs (Intel Xeon).", "Together these used 90 vCPU-minutes."]}}